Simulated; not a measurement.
{"material": "amorphous Al₀.₉Ti₀.₁O₁.₅₅ on monolayer WS₂", "family": "amorphous insulators on monolayer channels", "design": {"channel": "WS2", "host": "Al", "guest": "Ti", "share": 0.1, "nitrogen": 0}, "what": "one periodic stack of amorphous Al₀.₉Ti₀.₁O₁.₅₅ and monolayer WS₂, with two interfaces", "formula": "Al46Ti5W12H8O83S24", "method": "A stack is periodic, with one perfect trigonal prismatic sheet of 12 formula units between the two faces of a film of the insulator. The film was melted and quenched alone by the learned potential PET-MAD, with every mass set to 25 u, and four hydrogens on each face, which extra anions balance (two H₂O in an oxide). Restraints kept it within 21 Å, the anions apart, and each hydrogen on an anion near its face. That potential, with D3's dispersion, laid the sheet on the film and set the stack's height. Then r²SCAN+rVV10 relaxed its atoms for up to about eight steps at Γ, and r²SCAN at one other k-point lined up the sheet and the film's middle by the potentials at their atoms. The insulator's edges are medians over 6 cells of the glass alone, which PET-MAD quenched and r²SCAN relaxed. They are from PBE0 with 1/ε∞ of exact exchange, in one snapshot of PET-MAD's zero-point and 300 K vibrations. The sheet is cut from the 2H crystal, as r²SCAN+rVV10 relaxes that. Its edges are the free sheet's in HSE06, each moved as spin–orbit coupling moves r²SCAN's. The code is our DFT code, but for the crystal, the spin–orbit shifts and the glass's ε∞, which are VASP's.", "check_against_measurements": {"summary": "This method failed its check, against 20 barriers for holes by photoemission on MoS₂ and WS₂ of one or more layers. A change of insulator was 1.31 eV off (root mean square), where 0.5 was allowed and predicting no change gives 1.28. The values were 1.0 eV off, and the worst, one each of TiO₂ and ZnO, 2.5 eV. Three changes of channel on silica were 0.95 eV off, against 0.57. Six conduction edges by internal photoemission were from 0.4 eV too low to 1.4 eV too high. These figures are from before hydrogen was tethered to the anions in the melt. The channel's gap, which the barrier for electrons subtracts, is unchecked, as are the density, the permittivity and the bonds.", "properties": {}}, "caveats": ["The barriers rest on the dipoles of the film's faces, which the potential and the assumed amount of hydrogen set, and the standard errors leave that out. The potential feels no long-range field, and nothing keeps a film unpolarised. So a stack's barriers are for the film's middle, between faces whose own can differ by 2 eV. An insulator that is grown on a sheet may meet it quite differently, and its screening of the sheet's gap isn't included.", "A stack has a gap if r²SCAN gives it over 0.3 eV at its one k-point. The others are averaged in, and the mean is unsound if they are the majority.", "By our own rule, a cell is partly crystallised if its cations' strongest Bragg peak is over half a perfect crystal's. Glassy ones have 0.15 to 0.4 of it, and some lie between.", "The hybrid's gaps of these glasses can miss those of real films by about 2 eV either way. Silica's is 9.9 eV against a measured 8.9 (Afanas'ev and Stesmans, 2000).", "The quick quench leaves defects in some films, such as molecules of water, or silicon with under four anions."], "against_photoemission": "This very pair wasn't compared. In the check's Al₂O₃ on monolayer WS₂, the barrier for holes is 0.32 eV above one group's measured value. This design may miss by another amount.", "this_stack": {"electron_barrier_ev": 2.195, "hole_barrier_ev": 2.693, "r2scan_gap_at_one_k_point_ev": 2.377}, "mean_of_all_stacks": {"electron_barrier_ev": 1.7, "hole_barrier_ev": 3.183, "percent_with_a_gap": 100.0}, "partly_crystallised": false, "strongest_bragg_peak_of_the_cations": 0.318, "closest_pair_across_without_hydrogen": {"atoms": "S–O", "angstrom": 3.02}, "hydrogens_on_no_anion": 0, "oxygens_with_two_or_more_hydrogens": 1, "quench_ps": 14.4, "structure_from_learned_potential": {"lattice_angstrom": [[10.97, 0.0, 0.0], [-5.485, 9.5, 0.0], [0.0, 0.0, 26.257]], "sites_fractional": [["W", 0.1512, 0.6342, 0.0521], ["S", 0.819, 0.3018, 0.993], ["S", 0.8175, 0.2999, 0.1105], ["W", 0.317, 0.9663, 0.0522], ["S", 0.9844, 0.634, 0.9924], ["S", 0.9847, 0.6343, 0.1116], ["W", 0.1517, 0.1343, 0.0523], ["S", 0.8179, 0.7998, 0.9924], ["S", 0.8181, 0.8006, 0.1115], ["W", 0.318, 0.4673, 0.0523], ["S", 0.9856, 0.1341, 0.9924], ["S", 0.9847, 0.1343, 0.1116], ["W", 0.4847, 0.8004, 0.0519], ["S", 0.152, 0.4679, 0.9927], ["S", 0.151, 0.4678, 0.1117], ["W", 0.4844, 0.3007, 0.0526], ["S", 0.1517, 0.968, 0.9926], ["S", 0.1515, 0.9676, 0.1118], ["W", 0.6516, 0.6338, 0.052], ["S", 0.3187, 0.3011, 0.9929], ["S", 0.3185, 0.3011, 0.1121], ["W", 0.819, 0.9674, 0.0519], ["S", 0.485, 0.6334, 0.9926], ["S", 0.4854, 0.6344, 0.1115], ["W", 0.6513, 0.1331, 0.0516], ["S", 0.3183, 0.8008, 0.9924], ["S", 0.3183, 0.8007, 0.1115], ["W", 0.8184, 0.4681, 0.0522], ["S", 0.483, 0.1335, 0.9932], ["S", 0.4856, 0.1332, 0.1108], ["W", 0.9851, 0.8009, 0.052], ["S", 0.6505, 0.466, 0.993], ["S", 0.652, 0.4677, 0.1118], ["W", 0.9858, 0.3005, 0.0519], ["S", 0.652, 0.9669, 0.9923], ["S", 0.6518, 0.9678, 0.1111], ["O", 0.8165, 0.0259, 0.8446], ["O", 0.8284, 0.1502, 0.323], ["O", 0.9059, 0.0354, 0.7603], ["Al", 0.9372, 0.7927, 0.582], ["Al", 0.9621, 0.1631, 0.8093], ["Al", 0.9308, 0.755, 0.7624], ["O", 0.089, 0.8159, 0.6203], ["O", 0.0345, 0.3607, 0.6722], ["O", 0.0027, 0.9638, 0.5601], ["O", 0.4875, 0.9593, 0.4897], ["O", 0.5955, 0.0819, 0.3949], ["O", 0.1226, 0.1883, 0.8317], ["Al", 0.6907, 0.7912, 0.4631], ["Al", 0.1383, 0.0162, 0.3177], ["Al", 0.6698, 0.2709, 0.5596], ["O", 0.7215, 0.8218, 0.7184], ["O", 0.5772, 0.8389, 0.7959], ["Al", 0.1141, 0.7082, 0.5752], ["Al", 0.7021, 0.5826, 0.8177], ["O", 0.3179, 0.4064, 0.4064], ["Al", 0.0465, 0.979, 0.49], ["Ti", 0.189, 0.7132, 0.7657], ["Al", 0.0004, 0.4323, 0.4313], ["O", 0.7993, 0.4997, 0.6331], ["O", 0.5834, 0.0033, 0.6788], ["Al", 0.3004, 0.8678, 0.4844], ["Al", 0.7432, 0.458, 0.6978], ["Al", 0.1719, 0.9045, 0.6773], ["O", 0.3179, 0.4786, 0.8222], ["O", 0.7988, 0.5582, 0.4541], ["O", 0.2543, 0.7409, 0.5348], ["O", 0.5477, 0.9937, 0.8783], ["Al", 0.6317, 0.4589, 0.4809], ["Al", 0.0161, 0.4088, 0.7356], ["Al", 0.4487, 0.5432, 0.6504], ["Al", 0.5202, 0.2344, 0.7667], ["O", 0.8387, 0.9831, 0.6461], ["O", 0.1314, 0.3986, 0.3113], ["O", 0.6555, 0.4225, 0.546], ["O", 0.6748, 0.4997, 0.2556], ["O", 0.2745, 0.503, 0.4854], ["O", 0.8774, 0.8314, 0.4715], ["Ti", 0.2967, 0.3762, 0.3361], ["Al", 0.1542, 0.5463, 0.5172], ["O", 0.9087, 0.4659, 0.706], ["O", 0.8338, 0.3101, 0.5893], ["O", 0.6922, 0.5395, 0.8813], ["O", 0.1871, 0.5511, 0.7513], ["Al", 0.4925, 0.9347, 0.8144], ["O", 0.7081, 0.9636, 0.448], ["Al", 0.1014, 0.5434, 0.32], ["O", 0.5648, 0.5973, 0.789], ["O", 0.4405, 0.538, 0.3139], ["O", 0.6449, 0.2444, 0.8943], ["O", 0.1244, 0.1533, 0.476], ["O", 0.5397, 0.1641, 0.6004], ["O", 0.2334, 0.8086, 0.7079], ["Al", 0.5982, 0.7091, 0.5745], ["O", 0.2108, 0.9303, 0.3563], ["Al", 0.7864, 0.4232, 0.2722], ["O", 0.5962, 0.5181, 0.6716], ["Al", 0.6636, 0.5198, 0.6023], ["Al", 0.4643, 0.1836, 0.2796], ["Al", 0.123, 0.2863, 0.6452], ["O", 0.4042, 0.2815, 0.8702], ["Al", 0.1586, 0.3147, 0.4551], ["O", 0.3366, 0.7657, 0.8098], ["O", 0.8532, 0.3986, 0.2163], ["O", 0.1039, 0.1358, 0.6808], ["O", 0.718, 0.202, 0.5035], ["O", 0.4881, 0.0727, 0.7863], ["O", 0.1307, 0.1722, 0.3342], ["Al", 0.6605, 0.1281, 0.3308], ["O", 0.6004, 0.2754, 0.7049], ["Al", 0.6253, 0.6337, 0.7249], ["Al", 0.9238, 0.0498, 0.5876], ["Al", 0.5216, 0.117, 0.6631], ["Al", 0.3071, 0.9143, 0.3037], ["O", 0.4985, 0.5264, 0.586], ["O", 0.973, 0.8908, 0.2979], ["Al", 0.9376, 0.4396, 0.6357], ["Al", 0.4218, 0.5653, 0.4437], ["Al", 0.6626, 0.2282, 0.4391], ["O", 0.0425, 0.2321, 0.5863], ["O", 0.3236, 0.8257, 0.421], ["O", 0.1142, 0.5649, 0.386], ["O", 0.0837, 0.5401, 0.5903], ["O", 0.9245, 0.5156, 0.3158], ["Al", 0.9684, 0.7018, 0.4716], ["Al", 0.9081, 0.251, 0.5436], ["Ti", 0.8396, 0.5429, 0.3839], ["O", 0.5775, 0.5851, 0.4732], ["Al", 0.5685, 0.4855, 0.3099], ["O", 0.9957, 0.7158, 0.4006], ["O", 0.2192, 0.729, 0.3118], ["O", 0.953, 0.3017, 0.7866], ["O", 0.8232, 0.3638, 0.4092], ["O", 0.0359, 0.7042, 0.7924], ["O", 0.4245, 0.306, 0.3142], ["O", 0.6964, 0.5489, 0.3569], ["Al", 0.1706, 0.7578, 0.3817], ["O", 0.4424, 0.6079, 0.7142], ["O", 0.808, 0.0654, 0.5483], ["O", 0.8279, 0.7782, 0.8091], ["O", 0.3259, 0.0779, 0.6744], ["O", 0.5559, 0.2969, 0.4522], ["O", 0.518, 0.7376, 0.421], ["Al", 0.5886, 0.3617, 0.8714], ["Al", 0.757, 0.8892, 0.7918], ["O", 0.306, 0.3636, 0.6579], ["O", 0.7728, 0.5992, 0.7421], ["Al", 0.6598, 0.9974, 0.5084], ["O", 0.2781, 0.044, 0.2726], ["Al", 0.521, 0.9052, 0.425], ["Al", 0.9379, 0.9883, 0.7014], ["O", 0.0266, 0.3555, 0.497], ["O", 0.619, 0.814, 0.5244], ["O", 0.5081, 0.2618, 0.2183], ["Al", 0.001, 0.2295, 0.3428], ["O", 0.6267, 0.382, 0.8042], ["O", 0.3588, 0.2508, 0.7571], ["O", 0.7582, 0.7108, 0.5926], ["O", 0.0483, 0.5811, 0.4749], ["O", 0.0343, 0.296, 0.4065], ["Ti", 0.4056, 0.6314, 0.7827], ["O", 0.147, 0.889, 0.4828], ["O", 0.6542, 0.2759, 0.3055], ["O", 0.0145, 0.8778, 0.7119], ["Ti", 0.3025, 0.3032, 0.822], ["Al", 0.6505, 0.8943, 0.6697], ["O", 0.4904, 0.0227, 0.298], ["Al", 0.2905, 0.2138, 0.6939], ["O", 0.541, 0.7434, 0.6325], ["O", 0.9649, 0.6876, 0.5414], ["H", 0.9012, 0.9129, 0.2899], ["H", 0.6101, 0.4232, 0.2307], ["H", 0.5478, 0.2279, 0.1933], ["H", 0.8837, 0.3308, 0.2148], ["H", 0.7505, 0.0271, 0.8686], ["H", 0.7187, 0.2747, 0.9199], ["H", 0.5959, 0.1311, 0.8887], ["H", 0.5115, 0.9327, 0.9075]]}, "structure_after_r2scan": {"lattice_angstrom": [[10.97, 0.0, 0.0], [-5.485, 9.5, 0.0], [0.0, 0.0, 26.257]], "sites_fractional": [["W", 0.1134, 0.5802, 0.0533], ["S", 0.7829, 0.2472, 0.9947], ["S", 0.7802, 0.247, 0.1128], ["W", 0.2797, 0.9131, 0.0533], ["S", 0.9474, 0.5806, 0.9931], ["S", 0.9471, 0.581, 0.113], ["W", 0.1142, 0.0806, 0.0535], ["S", 0.7809, 0.7478, 0.993], ["S", 0.7807, 0.7472, 0.1129], ["W", 0.2808, 0.4139, 0.0534], ["S", 0.9481, 0.0808, 0.9936], ["S", 0.9475, 0.0799, 0.1134], ["W", 0.4468, 0.7467, 0.0532], ["S", 0.1142, 0.4136, 0.9937], ["S", 0.1145, 0.4145, 0.1135], ["W", 0.4469, 0.2473, 0.0534], ["S", 0.1139, 0.9141, 0.9934], ["S", 0.1132, 0.9131, 0.1131], ["W", 0.6142, 0.5816, 0.0528], ["S", 0.2804, 0.2471, 0.9937], ["S", 0.2807, 0.2472, 0.1134], ["W", 0.7811, 0.9138, 0.0532], ["S", 0.4467, 0.5803, 0.9932], ["S", 0.4479, 0.5808, 0.113], ["W", 0.6134, 0.0799, 0.0532], ["S", 0.2801, 0.7468, 0.9934], ["S", 0.2801, 0.7467, 0.1131], ["W", 0.7811, 0.4148, 0.0533], ["S", 0.4461, 0.08, 0.9937], ["S", 0.4466, 0.0795, 0.1128], ["W", 0.947, 0.7471, 0.0529], ["S", 0.6128, 0.4138, 0.9937], ["S", 0.6148, 0.4157, 0.1126], ["W", 0.9488, 0.2472, 0.0538], ["S", 0.6136, 0.9133, 0.9936], ["S", 0.6139, 0.9135, 0.1129], ["O", 0.8306, 0.0434, 0.8446], ["O", 0.8378, 0.1605, 0.3237], ["O", 0.9188, 0.0515, 0.76], ["Al", 0.9481, 0.8082, 0.5815], ["Al", 0.9741, 0.1797, 0.8086], ["Al", 0.9419, 0.7687, 0.7628], ["O", 0.1004, 0.8315, 0.6199], ["O", 0.043, 0.3738, 0.6716], ["O", 0.0137, 0.9791, 0.5596], ["O", 0.4965, 0.9728, 0.4896], ["O", 0.6049, 0.0951, 0.395], ["O", 0.1349, 0.206, 0.8308], ["Al", 0.7005, 0.805, 0.4627], ["Al", 0.15, 0.0299, 0.3171], ["Al", 0.678, 0.2843, 0.5592], ["O", 0.7352, 0.8377, 0.7182], ["O", 0.5912, 0.8565, 0.7954], ["Al", 0.1241, 0.7222, 0.575], ["Al", 0.713, 0.5972, 0.8189], ["O", 0.3287, 0.4205, 0.4057], ["Al", 0.0569, 0.9931, 0.4894], ["Ti", 0.2, 0.7273, 0.7648], ["Al", 0.0093, 0.4456, 0.4306], ["O", 0.8087, 0.514, 0.6325], ["O", 0.5949, 0.0196, 0.6793], ["Al", 0.3095, 0.8805, 0.4839], ["Al", 0.7527, 0.4742, 0.6972], ["Al", 0.1825, 0.9198, 0.6772], ["O", 0.3273, 0.4972, 0.8226], ["O", 0.8094, 0.5721, 0.4536], ["O", 0.2633, 0.7533, 0.5342], ["O", 0.5596, 0.0081, 0.8771], ["Al", 0.6423, 0.473, 0.4801], ["Al", 0.0254, 0.424, 0.7345], ["Al", 0.4606, 0.5582, 0.6509], ["Al", 0.5305, 0.2513, 0.7673], ["O", 0.8492, 0.9986, 0.6457], ["O", 0.1426, 0.4127, 0.3116], ["O", 0.6653, 0.4366, 0.5454], ["O", 0.6868, 0.5086, 0.2545], ["O", 0.2841, 0.5162, 0.4848], ["O", 0.8873, 0.8456, 0.4713], ["Ti", 0.3069, 0.3894, 0.3351], ["Al", 0.1634, 0.5597, 0.5162], ["O", 0.9183, 0.4815, 0.7053], ["O", 0.8415, 0.3224, 0.5891], ["O", 0.7024, 0.5551, 0.8827], ["O", 0.1973, 0.5659, 0.7496], ["Al", 0.5045, 0.9507, 0.8129], ["O", 0.717, 0.9766, 0.4478], ["Al", 0.1091, 0.5561, 0.3184], ["O", 0.5766, 0.6131, 0.7896], ["O", 0.4512, 0.5482, 0.3115], ["O", 0.6384, 0.2514, 0.8971], ["O", 0.1346, 0.1673, 0.4755], ["O", 0.5492, 0.1794, 0.6009], ["O", 0.2456, 0.8247, 0.7074], ["Al", 0.609, 0.7245, 0.5747], ["O", 0.2221, 0.9436, 0.3556], ["Al", 0.7978, 0.4303, 0.2714], ["O", 0.6091, 0.5345, 0.6723], ["Al", 0.6744, 0.5345, 0.6013], ["Al", 0.4751, 0.1936, 0.28], ["Al", 0.1332, 0.301, 0.6445], ["O", 0.4111, 0.3013, 0.8715], ["Al", 0.1689, 0.3284, 0.4543], ["O", 0.3495, 0.7818, 0.8085], ["O", 0.8838, 0.4082, 0.2207], ["O", 0.1145, 0.1502, 0.6802], ["O", 0.7277, 0.2162, 0.5032], ["O", 0.4967, 0.0887, 0.7866], ["O", 0.1422, 0.186, 0.3332], ["Al", 0.6704, 0.1393, 0.3309], ["O", 0.6107, 0.2918, 0.7055], ["Al", 0.6379, 0.6499, 0.7256], ["Al", 0.9346, 0.0653, 0.5869], ["Al", 0.532, 0.1329, 0.6638], ["Al", 0.3166, 0.9258, 0.3028], ["O", 0.5099, 0.5417, 0.5865], ["O", 0.9842, 0.903, 0.2986], ["Al", 0.9458, 0.4524, 0.635], ["Al", 0.4321, 0.5785, 0.4432], ["Al", 0.672, 0.2421, 0.4386], ["O", 0.052, 0.2474, 0.5857], ["O", 0.3321, 0.837, 0.4207], ["O", 0.1188, 0.5777, 0.3846], ["O", 0.0918, 0.5536, 0.59], ["O", 0.9331, 0.5307, 0.3151], ["Al", 0.9784, 0.7159, 0.4711], ["Al", 0.9155, 0.2651, 0.5425], ["Ti", 0.851, 0.5577, 0.3827], ["O", 0.5878, 0.5991, 0.4729], ["Al", 0.579, 0.4951, 0.3088], ["O", 0.0054, 0.7315, 0.4002], ["O", 0.2286, 0.7413, 0.3106], ["O", 0.9634, 0.3174, 0.7859], ["O", 0.832, 0.377, 0.4087], ["O", 0.047, 0.7167, 0.7922], ["O", 0.4357, 0.3168, 0.3142], ["O", 0.7054, 0.561, 0.3562], ["Al", 0.1794, 0.7709, 0.3809], ["O", 0.4552, 0.6242, 0.7147], ["O", 0.8179, 0.0794, 0.5478], ["O", 0.8395, 0.7932, 0.8094], ["O", 0.3365, 0.0935, 0.6752], ["O", 0.5656, 0.3106, 0.4518], ["O", 0.527, 0.7505, 0.4205], ["Al", 0.5948, 0.3776, 0.8735], ["Al", 0.7709, 0.906, 0.7921], ["O", 0.3163, 0.3798, 0.6585], ["O", 0.7834, 0.6126, 0.7431], ["Al", 0.669, 0.0103, 0.5081], ["O", 0.2881, 0.0554, 0.2714], ["Al", 0.5298, 0.9178, 0.4246], ["Al", 0.9477, 0.0016, 0.7009], ["O", 0.0352, 0.3697, 0.4963], ["O", 0.6282, 0.8275, 0.5243], ["O", 0.5268, 0.2653, 0.2183], ["Al", 0.0118, 0.2428, 0.3423], ["O", 0.6341, 0.3966, 0.8061], ["O", 0.3702, 0.2698, 0.7571], ["O", 0.7689, 0.7255, 0.592], ["O", 0.0582, 0.5953, 0.474], ["O", 0.0447, 0.3103, 0.4061], ["Ti", 0.4191, 0.6486, 0.7828], ["O", 0.157, 0.9028, 0.4824], ["O", 0.6649, 0.2877, 0.306], ["O", 0.0249, 0.8915, 0.712], ["Ti", 0.3143, 0.323, 0.8219], ["Al", 0.6622, 0.9104, 0.6698], ["O", 0.5, 0.0337, 0.2988], ["Al", 0.301, 0.2295, 0.694], ["O", 0.5529, 0.7591, 0.6329], ["O", 0.9751, 0.7021, 0.5411], ["H", 0.9105, 0.923, 0.2916], ["H", 0.6271, 0.4407, 0.2276], ["H", 0.49, 0.2056, 0.1892], ["H", 0.8457, 0.3164, 0.2058], ["H", 0.7645, 0.0463, 0.868], ["H", 0.7151, 0.28, 0.9212], ["H", 0.5959, 0.138, 0.8884], ["H", 0.533, 0.9455, 0.9059]]}, "definitions": "The barrier for holes is the channel's valence edge less the insulator's, and that for electrons is the insulator's conduction edge less the channel's. By our own rule, the glass's valence edge passes over one filled level for every 20 anions, which in oxides usually puts it 0.2 to 0.7 eV under the highest, and with nitrogen can put it further. Its conduction edge passes over up to as many empty levels that are spread over fewer than ten atoms.", "run_times": ["r²SCAN and HSE06 on the channel in our DFT code, 2 runs (3 to 12 atoms): 22 to 28 s each on 16 vCPUs (AMD EPYC, Intel Xeon).", "melt, quench and vibrations of the glass with PET-MAD, 6 runs (125 atoms): 1,057 to 2,979 s each on 4 vCPUs (AMD EPYC, Intel Xeon).", "r²SCAN relaxation of the glass in our DFT code, 6 runs (125 atoms): 115 to 722 s each on 16 vCPUs (AMD EPYC, Intel Xeon).", "levels of the glass in our DFT code, once with HSE06 and twice with dielectric-dependent PBE0, 6 runs (125 atoms): 191 to 329 s each on 16 vCPUs (AMD EPYC).", "melt and quench of the film with PET-MAD, 16 runs (142 atoms): 2,288 to 2,883 s each on 4 vCPUs (AMD EPYC).", "relaxation of the sheet on the film with PET-MAD and D3, 16 runs (178 atoms): 428 to 734 s each on 4 vCPUs (AMD EPYC).", "r²SCAN+rVV10 relaxation of the stack in our DFT code, 16 runs (178 atoms): 55 to 167 s each on 16 vCPUs (AMD EPYC, Intel Xeon)."]}